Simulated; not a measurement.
{"formula": "YMn2O5", "space_group": "Pbam", "property": "lattice thermal conductivity", "of": {"temperature_K": 300}, "method": {"name": "the phonons' Boltzmann equation with three-phonon, four-phonon and isotope scattering but none by spins, and wave-like tunnelling between branches, on forces from r²SCAN+U", "program": "The DFT code, phono3py 4.13 and FourPhonon 1.3, with our own scripts for the force constants", "known_error": "In our test of r²SCAN near 300 K on 44 crystals that are bonded in three dimensions, it lay typically 13% above single crystals' measured values and 50% above polycrystals', and one in ten was off by a factor of 2. None of those was a metal or a magnet, or held hydrogen."}, "notes": ["The crystal is taken as perfectly ordered, and any mixing of its elements on one kind of site, as in a solid solution, would usually lower the conductivity, and greatly if their masses differ widely.", "The conductivity is a mean over directions, for the perfect lattice as it is at 0 K, whether or not that survives to this temperature.", "The force constants were fitted to the forces in 22 randomly displaced supercells, with Born charges found by perturbation theory with PBEsol+U, on the crystal as relaxed in that, with a U of 3.9 eV on Mn.", "The strongest bonds set the cubic forces' share, which says little of a loosely held atom.", "The carriers' medians are weighted by the heat that each mode carries, and that of the free path needn't be the product of the other two. These medians follow whichever modes still carry the heat, so more scattering can raise them.", "Branches are counted from the lowest at each wavevector.", "The phonons' mesh has 175 wavevectors, and a listed mode's share of the heat is that of all its equivalent wavevectors together. The modes nearest Γ also stand for the longer waves that the mesh misses, so their shares, and those of the lowest frequencies, depend on the mesh.", "Tunnelling between branches is in the conductivity, and is left out of the shares of the heat and of the medians.", "The grains' walls are taken to scatter every phonon. The values by axis within one grain have the bulk crystal's tunnelling.", "An element's sites are numbered in the order in which the structure lists them.", "The heat capacity and the diffusivity too are the vibrations' alone.", "Wavevectors q are in the reciprocal axes of the conventional cell.", "The remaining notes are on the crystal's structure and ground state.", "In our tests on oxides, the gap in r²SCAN with a U missed measured ones by 0.5 eV on average, and was about as often too wide as too narrow.", "r²SCAN+U can choose the wrong magnetic order, or give one to a crystal that really has none."], "values": {"conductivity_W_per_m_K": 11, "conductivity_by_axis_W_per_m_K": {"a": 8.0, "b": 11, "c": 14}, "isotopically_pure_conductivity_W_per_m_K": 11, "conductivity_in_100_nm_grains_W_per_m_K": 6.4, "conductivity_by_axis_within_one_100_nm_grain_W_per_m_K": {"a": 4.4, "b": 6.5, "c": 8.1}, "frequency_below_which_heat_is_carried_in_100_nm_grains_cm-1": {"50%": 102, "90%": 255}, "percent_of_heat_by_the_lowest_three_branches_in_100_nm_grains": 59, "lattice_thermal_diffusivity_mm2_per_s": 3.9, "isochoric_heat_capacity_MJ_per_m3_K": 2.79, "heat_carriers": {"median_free_path_nm": 67, "median_speed_km_per_s": 3.8, "median_lifetime_ps": 13, "percent_of_heat_capacity_that_carries_half_the_heat": 0.58}, "frequency_below_which_heat_is_carried_cm-1": {"50%": 78, "90%": 194}, "percent_of_heat_by_frequency_cm-1": {"0 to 50": 19, "50 to 100": 47, "100 to 150": 18, "150 to 200": 6, "200 to 250": 3, "250 to 300": 2, "over 300": 4}, "percent_of_heat_by_branch": {"1": 25, "2": 22, "3": 27, "4": 3, "5": 3, "6": 2, "7 to 96": 19}, "modes_that_carry_the_most_heat": [{"branch": 3, "at": "q = (0, 0, 1/7)", "equivalent_wavevectors": 2, "frequency_cm-1": 68, "speed_km_per_s": 7.9, "lifetime_ps": 43, "percent_of_heat": 6.2}, {"branch": 3, "at": "q = (0, 1/5, 0)", "equivalent_wavevectors": 2, "frequency_cm-1": 65, "speed_km_per_s": 7.9, "lifetime_ps": 29, "percent_of_heat": 3.8}, {"branch": 3, "at": "q = (1/5, 1/5, 0)", "equivalent_wavevectors": 4, "frequency_cm-1": 84, "speed_km_per_s": 6.7, "lifetime_ps": 18, "percent_of_heat": 3.4}, {"branch": 3, "at": "q = (1/5, 0, 0)", "equivalent_wavevectors": 2, "frequency_cm-1": 56, "speed_km_per_s": 6.0, "lifetime_ps": 32, "percent_of_heat": 3.0}, {"branch": 2, "at": "q = (1/5, 1/5, 1/7)", "equivalent_wavevectors": 8, "frequency_cm-1": 65, "speed_km_per_s": 4.2, "lifetime_ps": 23, "percent_of_heat": 3.0}, {"branch": 1, "at": "q = (1/5, 0, 1/7)", "equivalent_wavevectors": 4, "frequency_cm-1": 47, "speed_km_per_s": 3.6, "lifetime_ps": 49, "percent_of_heat": 2.7}, {"branch": 2, "at": "q = (0, 1/5, 1/7)", "equivalent_wavevectors": 4, "frequency_cm-1": 55, "speed_km_per_s": 4.6, "lifetime_ps": 32, "percent_of_heat": 2.7}, {"branch": 3, "at": "q = (1/5, 0, 1/7)", "equivalent_wavevectors": 4, "frequency_cm-1": 88, "speed_km_per_s": 7.0, "lifetime_ps": 13, "percent_of_heat": 2.7}], "heat_capacity_weighted_anharmonic_linewidth_percent_of_frequency": 1.0, "cubic_forces_at_classical_thermal_displacements_percent_of_harmonic": 13, "four_phonon_percent_of_heat_carrying_phonons_scattering": 3, "tunnelling_percent_of_conductivity": 4}, "structure": {"cell": {"a": 7.266, "b": 8.49, "c": 5.686}, "sites": [["Y", "4g", 0.1379, 0.3288, 0], ["Mn", "4e", 0, 0, 0.2548], ["Mn", "4h", 0.0873, 0.6507, 0.5], ["O", "4f", 0, 0.5, 0.2713], ["O", "4g", 0.1624, 0.056, 0], ["O", "4h", 0.1512, 0.0675, 0.5], ["O", "8i", 0.1053, 0.794, 0.2428]], "relaxed_in": "r²SCAN+U (U = 1.7 eV on Mn)", "starting_structure": "a calculated one from the Materials Project"}, "ground_state": {"method": "r²SCAN+U", "program": "dft", "energy_above_hull_meV_per_atom": 0, "magnetic_order": "antiferromagnetic"}, "notes_on_the_results": {"notes": ["The forces are those of the antiferromagnetic state that was calculated, at 0 K. Its spins or orbitals then have less symmetry than the crystal, so the fit averages the force constants over their domains, and misses the harmonic forces by 0.4%. Heat that the spins carry is left out, and so is their scattering of phonons. That scattering would lower the lattice's part, above all where the spins are disordered. In our test at 300 K, MnF₂, MnO and MnTe, and NiO and Fe₂O₃ with a U, came out at 0.7 to 1.4 times their measured conductivities, but Cr₂O₃ at 3.4 times.", "The conductivity would be 3% higher without four-phonon scattering, and unchanged in the relaxation-time approximation.", "Our own correction for the longest sound waves, which phono3py's mesh samples poorly, gives 18% of the conductivity.", "Tunnelling isn't calculated again for the mean values without four-phonon scattering, with one isotope of each element and in grains, but is held at 0.45 W/(m K).", "By the fitted force constants, the lowest optical mode at Γ is 112 cm⁻¹, moving the atoms mostly along a, with 36% of its kinetic energy on Mn (25% on Mn1 and 10% on Mn2), 35% on O (12% on O3 and 12% on O1) and 30% on Y; and the lowest mode of the waves that double the cell, at q = (0, 1/2, 0), is 72 cm⁻¹, moving the atoms mostly along a, with 37% of its kinetic energy on Mn (19% on Mn1 and 18% on Mn2), 35% on Y and 29% on O (10% on O4).", "A separate calculation of its harmonic spectrum, by frozen waves, found no imaginary mode at its own wavevectors."]}, "run_times": {"this_property": ["Drawing of randomly displaced supercells: 5 s on 4 vCPUs (AMD EPYC).", "r²SCAN+U single point, 24 runs (spin-polarised): from 2.0 min (192 atoms, 3 k-points) to 8.7 min (192 atoms, 12 k-points) on 16 vCPUs (AMD EPYC), summing to 1.9 h.", "r²SCAN+U single point, 2 runs (320 atoms, 8 k-points, spin-polarised): 8.7 to 11 min each on 32 vCPUs (AMD EPYC).", "PBEsol+U single point, 2 runs (64 atoms, 12 k-points, spin-polarised): 56 to 90 s each on 4 vCPUs (AMD EPYC).", "PBEsol+U single point (64 atoms, 64 k-points, spin-polarised): 52 s on 16 vCPUs (AMD EPYC).", "PBEsol+U search for the lowest filling of the orbitals (64 atoms, 6 k-points, spin-polarised, light settings): 97 s on 4 vCPUs (AMD EPYC).", "PBEsol+U relaxation (64 atoms, 12 k-points, spin-polarised, 6 steps): 61 s on 16 vCPUs (AMD EPYC).", "PBEsol+U single point with band energies, 2 runs (64 atoms, 64 k-points, spin-polarised): 1.9 min (bands at 23 k-points) and 2.6 min (bands at 33 k-points) on 16 vCPUs (AMD EPYC).", "PBEsol+U DFPT permittivity and Born charges with their ground state (64 atoms, 24 k-points, 96-point k-mesh for the field's response in a reduced basis, spin-polarised): 27 min on 32 vCPUs (AMD EPYC).", "phono3py and FourPhonon, phonon Boltzmann transport with three-phonon scattering and randomly sampled four-phonon processes, after a fit of force constants to given forces (32 atoms, 175 three-phonon q-points): 6.6 min on 16 vCPUs (Intel Xeon).", "Together these used 59 vCPU-hours."]}}